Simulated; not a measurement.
{"formula": "Cr2TaS6", "space_group": "C2/m", "property": "orbital make-up of the electronic states", "method": {"name": "r²SCAN+rVV10, with Löwdin's projections of the states", "program": "our DFT code", "known_error": "In our tests on 61 crystals, our DFT code and VASP agreed within 0.05 eV on a centre and 1 point on a share nine times in ten, but another choice of orbitals often changes a share by 10 to 60% of itself, and typically moves a centre by 0.1 eV, or by 0.3 for an early metal's d and 0.7 for a metal's p."}, "notes": ["Our DFT code projects the states on free atoms' orbitals, made orthogonal by Löwdin's method, and our own script averages over energy, so counts and shares are approximate.", "A shell's centre is the mean energy of the middle 80% of its filled states, over all its element's atoms, and its marks are the means around their 10% and 90% points. Its count includes its share of the bonds, so a formally empty shell has one too.", "Energies are from the Fermi level, and states are counted down to −17 eV. A shell may have gaps between its marks, so its centre is a mean and needn't be a level. Weight in a distant band can pull a mark far out, and the centre too.", "Densities of states are of both spins, and are converged to about 5%, except beside narrow peaks and in dips. Those at the Fermi level are averaged over about 0.1 eV, so beside a steep edge they take in its tail.", "The rest of the states lies in shells that aren't named, such as most elements' outer s, or in no orbital, as between the atoms. Most metals' empty p shells aren't projected on, so their neighbours' counts and shares take in part of that weight.", "These states are calculated without spin–orbit coupling, which would split Ta 5d.", "The remaining notes are on the crystal's structure and ground state.", "Without a U, r²SCAN+rVV10 can turn an insulating sulfide or selenide with moments into a metal, as r²SCAN did GaV₄S₈ in our tests, though most such metals had no gap in HSE06 either.", "r²SCAN+rVV10 can give a metal moments that are too large, or that the real one lacks, and can choose the wrong order."], "caution": "The crystal's structure or ground state is in some doubt; see the notes after the results.", "values": {"filled_shells": {"Cr 3d": {"electrons_per_atom": 4.8, "centre_eV": -2.15, "lower_mark_eV": -5.7, "upper_mark_eV": -0.4}, "Ta 5d": {"electrons_per_atom": 3.6, "centre_eV": null, "lower_mark_eV": null, "upper_mark_eV": -1.6}, "S 3p": {"electrons_per_atom": 4.5, "centre_eV": -2.92, "lower_mark_eV": -5.0, "upper_mark_eV": -0.9}}, "states_at_the_fermi_level_per_eV_per_atom": 0.3, "mean_states_per_eV_per_atom_in_ranges_from_the_fermi_level": {"−1.5 to 0 eV": 0.71, "−0.3 to 0 eV": 0.45, "0 to 0.3 eV": 0.34, "0 to 1.5 eV": 0.18}, "shares_at_the_fermi_level_percent": {"S 3p": 60, "Cr 3d": 29, "Ta 5d": 7, "the rest": 3}, "states_at_the_fermi_level_per_eV_per_atom_of_its_element": {"Cr 3d": 0.4, "Ta 5d": 0.19, "S 3p": 0.27}}, "structure": {"cell": {"a": 15.194, "b": 3.398, "c": 7.056, "beta": 109.12}, "sites": [["Cr", "4i", 0.3298, 0, 0.6565], ["Ta", "2a", 0, 0, 0], ["S", "4i", 0.1682, 0, 0.1008], ["S", "4i", 0.1689, 0, 0.5736], ["S", "4i", 0.4982, 0, 0.7496]], "relaxed_in": "r²SCAN+rVV10", "starting_structure": "a calculated one from the Alexandria database"}, "ground_state": {"method": "r²SCAN+rVV10", "program": "our DFT code", "energy_above_hull_meV_per_atom": 64, "magnetic_order": "antiferromagnetic"}, "notes_on_the_results": {"notes": ["Part of Ta 5d lies far down, among the s bands, which pull its lower mark down to −10.9 eV, and can pull its centre too, which comes out at −4.31 eV, so neither is given as a value.", "Within 1.5 eV of the Fermi level the density of states, per eV and atom and averaged over about 0.1 eV, is highest (1.08) at −0.65 eV. It stays above half of that from −0.88 to −0.23 eV. Within 1.5 eV of the Fermi level it is lowest (0.060) at +0.95 eV.", "The remaining notes are on the crystal's structure and ground state.", "Against the structure on which the magnetic orders were first compared, the lowest one's relaxation strains the crystal by up to 2.6% and shifts atoms by up to 0.10 Å."]}, "run_times": {"this_property": ["Our DFT code, r²SCAN+rVV10 single point with density of states (18 atoms, 11×11×11 k-mesh, 20×20×20 k-mesh for the density of states, spin-polarised): 7.4 min on 16 vCPUs (AMD EPYC)."]}}